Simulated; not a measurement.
{"formula": "Li2V(AsO4)(CO3)", "space_group": "P2_1/m", "property": "relaxed structure and formation energy", "method": {"name": "r²SCAN", "program": "dft", "known_error": "On oxides and halides in our tests, it missed measured formation enthalpies by 0.07 eV per atom and volumes by 1% on average. Its competing phases and elements may have used any of our builds. Put on one zero, their energies agreed within 0.13 meV per atom in nine of ten, but about one magnetic run in fifty ended in another state."}, "notes": ["A learned potential took the relaxation's first steps, and DFT finished it. No distortion of lower symmetry was looked for, except any that an order of spins or orbitals brings, so the crystal may be unstable against one.", "The hull is built from a list of measured and predicted phases of these elements, in the same method. Most of those were relaxed by a learned potential and then loosely by DFT, which in a few left the potential's cell as it was.", "In our tests the cohesive energies of 22 transition metals missed by 0.4 eV per atom on average, and a compound carries its elements' errors in proportion.", "A label such as O1 counts that element's sites, in the structure's order.", "Its gap is called direct or indirect in the zone of the magnetic cell, which is twice as large as the crystal's primitive cell and folds its bands.", "r²SCAN can choose the wrong magnetic order, or give one to a crystal that really has none."], "caution": "Some of these results are doubtful; see the notes after them.", "values": {"formation_energy_eV_per_atom": -1.925, "energy_above_hull_meV_per_atom": 80, "cohesive_energy_eV_per_atom": 5.11, "band_gap_eV": 0.94, "gap_is_direct": false, "least_direct_gap_eV": 1.1, "density_g_per_cm3": 3.15, "volume_Å3_per_atom": 11.59, "magnetic_order": "antiferromagnetic", "kind_of_order_is_decided_in_this_method": true, "net_moment_μB_per_formula_unit": 0.0, "dimensions_of_bonding": 3, "is_polar": false, "nearest_neighbours_Å": {"C–O": 1.25, "As–O": 1.68, "V–O": 1.94, "Li–O": 1.99}, "neighbours": {"Li": "6 O (5 at 1.99 to 2.30 and 1 at 2.76 Å) [1 more O at 3.24 Å]", "V": "6 O at 1.94 to 2.07 Å [VO₆ octahedron, angles 64 to 114°]", "C": "3 O (1 at 1.25, 1 at 1.30 and 1 at 1.32 Å)", "As": "4 O (3 at 1.68 and 1 at 1.70 Å) [AsO₄ tetrahedron, angles 103 to 112°]", "O1": "1 As at 1.70 Å, 1 V at 1.97 Å (As–O–V 132°) and 2 Li at 2.30 Å", "O2 and O5": "1 C at 1.30 to 1.32 Å, 1 V at 2.04 to 2.07 Å and 2 Li at 2.23 to 2.25 Å", "O3": "1 As at 1.68 Å, 1 V at 2.07 Å (As–O–V 119°) and 2 Li at 2.76 Å", "O4": "1 C at 1.25 Å and 2 Li at 1.99 Å", "O6": "1 As at 1.68 Å, 1 V at 1.94 Å and 1 Li at 2.12 Å"}, "shortest_distances_of_other_pairs_Å": {"Li–V": 2.79, "Li–C": 2.8, "Li–Li": 3.15}, "lowest_mixture_of_other_formulas": [{"formula": "Li2CO3", "space_group": "C2/c", "share_of_atoms": 0.333, "formation_energy_eV_per_atom": -2.024, "structure_is_from": "the Materials Project"}, {"formula": "LiV2O5", "space_group": "Pnma", "share_of_atoms": 0.222, "formation_energy_eV_per_atom": -2.594, "structure_is_from": "the Materials Project"}, {"formula": "LiVO(AsO4)", "space_group": "Pnma", "share_of_atoms": 0.222, "formation_energy_eV_per_atom": -2.087, "structure_is_from": "the Materials Project"}, {"formula": "As2O3", "space_group": "P2_1/c", "share_of_atoms": 0.139, "formation_energy_eV_per_atom": -1.265, "structure_is_from": "the Materials Project"}, {"formula": "CO2", "space_group": "Pa-3", "share_of_atoms": 0.083, "formation_energy_eV_per_atom": -1.365, "structure_is_from": "the Materials Project"}], "energy_above_that_mixture_meV_per_atom": 80}, "structure": {"cell": {"a": 5.007, "b": 6.481, "c": 8.586, "beta": 93.56}, "sites": [["Li", "4f", 0.2197, 0.0066, 0.2908], ["V", "2e", 0.7984, 0.25, 0.1667], ["C", "2e", 0.7305, 0.25, 0.4472], ["As", "2e", 0.2855, 0.25, 0.9167], ["O", "2e", 0.1652, 0.25, 0.0972], ["O", "2e", 0.5333, 0.25, 0.3382], ["O", "2e", 0.6218, 0.25, 0.9426], ["O", "2e", 0.6914, 0.25, 0.5899], ["O", "2e", 0.9669, 0.25, 0.3927], ["O", "4f", 0.1712, 0.0466, 0.8105]], "relaxed_in": "r²SCAN", "before_relaxation": {"source": "a calculated one from the Materials Project", "space_group": "P2_1/m", "cell": {"a": 5.111, "b": 6.598, "c": 8.785, "beta": 93.87}, "sites": [["Li", "4f", 0.216, 0.0068, 0.2944], ["V", "2e", 0.7967, 0.25, 0.1649], ["C", "2e", 0.7313, 0.25, 0.4441], ["As", "2e", 0.2823, 0.25, 0.918], ["O", "2e", 0.1643, 0.25, 0.098], ["O", "2e", 0.5344, 0.25, 0.3369], ["O", "2e", 0.618, 0.25, 0.9435], ["O", "2e", 0.6953, 0.25, 0.5852], ["O", "2e", 0.9654, 0.25, 0.3902], ["O", "4f", 0.1685, 0.0472, 0.8108]]}}, "notes_on_the_results": {"notes": ["Through its 6 O, Li shares faces with 1 Li and 1 V, an edge with 1 Li, and corners with 2 V, 3 C and 3 As. Through its 6 O, V shares faces with 2 Li, an edge with 1 C, and corners with 4 Li and 4 As. Through its 3 O, C shares an edge with 1 V, and corners with 6 Li. Through its 4 O, As shares corners with 6 Li and 4 V.", "The formation energy is relative to bcc Li, bcc V, graphite, black As (not its usual form) and O₂ molecules.", "No other structure of this formula was found to lie lower.", "Without a U, the gap in r²SCAN of a compound with moments on an open d shell can be several times too narrow."]}, "run_times": {"relaxation_and_ground_state": ["The learned potential PET-OMat, first guess at the structure, which DFT may not use (24 atoms): 11 s on 4 vCPUs (Intel Xeon).", "r²SCAN single point, 2 runs (24 atoms): 15 s (40 k-points, light settings) and 39 s (36 k-points, spin-polarised) on 4 vCPUs (Intel Xeon).", "r²SCAN single point, 16 runs (spin-polarised): from 10 s (24 atoms, 40 k-points, light settings) to 80 s (48 atoms, 72 k-points) on 16 vCPUs (Intel Xeon), summing to 6.1 min.", "r²SCAN relaxation (24 atoms, 72 k-points, spin-polarised, 8 steps): 37 s on 16 vCPUs (Intel Xeon).", "r²SCAN single point with band energies, 2 runs (48 atoms, 72 k-points, spin-polarised): 93 s (bands at 45 k-points) and 2.6 min (bands at 111 k-points) on 16 vCPUs (Intel Xeon).", "Together these used 3.0 vCPU-hours."]}}